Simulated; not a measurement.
{"formula": "La2FeN3", "space_group": "Immm", "property": "band gap", "method": {"name": "HSE06, without phonons or spin–orbit coupling", "program": "dft", "known_error": "In our tests on 44 magnetic insulators of 3d metals, HSE06 missed the measured gap, mostly an edge of absorption, by 0.7 eV on average, and was usually too wide."}, "notes": ["Whether the gap is direct is judged in the zone of the magnetic cell, which is twice as large as the crystal's primitive cell and folds its bands.", "HSE06 can open a false gap in a magnetic chalcogenide, pnictide or intermetallic compound of V, Cr, Fe, Co or Ni that is really a metal, or make a real gap far too wide: in one of our tests three times the measured one.", "The remaining notes are on the crystal's structure and ground state.", "r²SCAN can choose the wrong magnetic order, or give one to a crystal that really has none."], "values": {"band_gap_eV": 0.86, "gap_type": "indirect", "least_direct_gap_eV": 1.13}, "structure": {"cell": {"a": 3.696, "b": 3.811, "c": 12.719}, "sites": [["La", "4i", 0, 0, 0.3531], ["Fe", "2a", 0, 0, 0], ["N", "2d", 0.5, 0, 0.5], ["N", "4i", 0, 0, 0.1555]], "relaxed_in": "r²SCAN", "starting_structure": "a calculated one, made by putting other elements into a structure from the Materials Project or the Crystallography Open Database and relaxing it with the learned potential PET-OMat"}, "ground_state": {"method": "r²SCAN", "program": "dft", "energy_above_hull_meV_per_atom": 0, "band_gap_eV": 0.54, "magnetic_order": "antiferromagnetic"}, "run_times": {"this_property": ["HSE06 single point with band energies (12 atoms, 36 k-points, bands at 5 k-points, spin-polarised): 31 s on 16 vCPUs (AMD EPYC).", "PBEsol+U single point, 2 runs (12 atoms, 20 k-points, spin-polarised): 7 s each on 4 vCPUs (AMD EPYC).", "PBEsol+U search for the lowest filling of the orbitals (12 atoms, 20 k-points, spin-polarised, light settings): 18 s on 4 vCPUs (AMD EPYC).", "HSE06 single point with band energies (12 atoms, 36 k-points, bands at 5 k-points, spin-polarised): 3.2 min on 16 vCPUs (AMD EPYC).", "Together these used 62 vCPU-minutes."]}}